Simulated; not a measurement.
{"formula": "YMnO3", "space_group": "P6_3cm", "property": "the gap in a hybrid made for molecules, with unscreened exchange at long range", "method": {"name": "a long-range corrected hybrid, starting from the crystal as relaxed in r²SCAN+U (U = 1.7 eV on Mn)", "program": "dft", "settings": {"hybrid": "CAM-B3LYP"}, "run_in": "CAM-B3LYP", "as_run": ["The DFT code calculated the crystal as relaxed in r²SCAN+U, with no atom moved and in its magnetic order, in CAM-B3LYP, which has 19% exact exchange at short range and 65% at long range, with parameters fitted to molecules."], "in_general": "CAM-B3LYP (Yanai et al., 2004) and LC-ωPBE (Vydrov and Scuseria, 2006) lack a crystal's screening. Spin–orbit coupling and zero-point motion are left out. Allowing for those, in our tests CAM-B3LYP's gaps were 1 to 3 eV too wide in semiconductors and main-group oxides, and LC-ωPBE's 4 to 5, reaching 5 and 7 with partly filled d shells. CAM-B3LYP was within about 1 eV in alkali halides and alkaline-earth fluorides. The DFT code gives the levels and the moments. Our own scripts find the band edges, taking levels between the k-mesh's points from a like hybrid of shorter range."}, "notes": ["The DFT code calculated the crystal as relaxed in r²SCAN+U, with no atom moved and in its magnetic order, in CAM-B3LYP, which has 19% exact exchange at short range and 65% at long range, with parameters fitted to molecules."], "structure": {"cell": {"a": 6.138, "c": 11.446}, "sites": [["Y", "2a", 0, 0, 0], ["Y", "4b", "1/3", "2/3", 0.044], ["Mn", "6c", 0.3338, 0, 0.2753], ["O", "2a", 0, 0, 0.2986], ["O", "4b", "1/3", "2/3", 0.2561], ["O", "6c", 0.3066, 0, 0.1122], ["O", "6c", 0.3596, 0, 0.4383]], "relaxed_in": "r²SCAN+U (U = 1.7 eV on Mn)", "starting_structure": "a measured one from the Crystallography Open Database"}, "values": {"band_gap_by_CAM-B3LYP_in_eV": 5.88}, "notes_on_the_results": {"notes": ["Band gap (CAM-B3LYP): 5.88 eV, direct, at Γ. Both edges belong to the majority spin. r²SCAN+U's own gap is 1.30 eV, and direct.", "Moments in CAM-B3LYP: Mn 3.24 (3.25 before) μB, with a net moment of 1.33 μB per formula unit."], "on_the_method": {"caveats": ["Its ground state is ferrimagnetic by opposed spins, unequal in size or number, on sites that are all alike in the starting structure."]}}, "run_times": {"this_calculation": ["CAM-B3LYP single point (30 atoms, 24 k-points, spin-polarised): 7.5 min on 16 vCPUs (Intel Xeon).", "The DFT code, double-range-separated hybrid single point with band energies (30 atoms, 24 k-points, bands at 2 k-points, spin-polarised): 9.0 min on 16 vCPUs (AMD EPYC).", "Together these used 4.4 vCPU-hours."]}}